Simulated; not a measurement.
{"formula": "Sr2PdSi", "space_group": "R3m", "property": "one free layer's structure and bands, and the energy to peel it off the crystal", "method": {"name": "r²SCAN+rVV10", "program": "dft", "known_error": "In our tests its exfoliation energies lay within the wide scatter of measurements for three crystals and 35% under the one measurement for a fourth, and of gapless layers only graphene has been compared, whose work function it put 0.3 eV too low."}, "notes": ["Energies are for each Å² that the layer has in the crystal.", "The layer's values leave out spin–orbit coupling.", "The layer was relaxed with about 14 Å of vacuum between its images, keeping its symmetry, and wasn't tested for distortions or unstable vibrations. Its cell is converged to about 0.3% by its stress, with any steps made between relaxations in fixed cells.", "The space group and the ground state are the bulk crystal's, as are the sizes of the errors in the later notes, though their warnings about the method hold for the layer too."], "caution": "Some of these results are doubtful; see the notes after them.", "structure": {"free_layer": {"layer_group_in_its_standard_setting": "p-6m2", "cell": {"a": 4.39, "b": 4.39, "gamma": 120.0}, "columns": ["element", "x", "y", "height_Å"], "atoms": [["Sr", 0.0, 0.0, -1.903], ["Sr", 0.0, 0.0, 1.903], ["Pd", 0.3333, 0.6667, 0.0], ["Si", 0.6667, 0.3333, 0.0]], "relaxed_in": "r²SCAN+rVV10"}, "bulk_crystal": {"cell": {"a": 4.297, "c": 24.551}, "sites": [["Sr", "3a", 0, 0, 0], ["Sr", "3a", 0, 0, 0.1667], ["Pd", "3a", 0, 0, 0.4166], ["Si", "3a", 0, 0, 0.7501]], "relaxed_in": "r²SCAN+rVV10", "starting_structure": "a calculated one from the Alexandria database"}}, "values": {"exfoliation_energy_meV_per_Å2": 41.4, "exfoliation_energy_meV_per_atom": 166, "layer_band_gap_eV": 0.0, "layer_states_at_fermi_level_per_eV_per_atom": 0.41, "layer_work_function_eV": 2.83, "layer_magnetic_order": "none", "layer_thickness_between_outermost_nuclei_Å": 3.81, "layer_strain_when_freed_percent": 2.2, "layer_spacing_in_the_crystal_Å": 8.18, "shortest_contact_between_layers_Å": 4.78}, "ground_state": {"method": "r²SCAN+rVV10", "program": "dft", "energy_above_hull_meV_per_atom": 48, "magnetic_order": "none"}, "notes_on_the_results": {"notes": ["Those differ slightly, which adds to the error of any difference between the runs, and can by itself fail a check.", "The shortest contact between the crystal's layers is Sr–Sr, which may be partly a chemical bond, unlike those in the van der Waals crystals of our tests."]}, "run_times": {"this_property": ["r²SCAN+rVV10 single point (4 atoms, 1,352 k-points): 44 s on 4 vCPUs (AMD EPYC).", "r²SCAN+rVV10 single point (4 atoms, 1,352 k-points): 26 s on 16 vCPUs (AMD EPYC).", "r²SCAN+rVV10 single point, 4 runs (4 atoms, 169 k-points, cell with vacuum): from 17 s to 73 s (spin-polarised) on 4 vCPUs (AMD EPYC), summing to 2.9 min.", "r²SCAN+rVV10 relaxation in a fixed cell, 4 runs (4 atoms, 169 k-points, spin-polarised, cell with vacuum): from 40 s (3 steps) to 58 s (4 steps) on 16 vCPUs (AMD EPYC), summing to 3.5 min.", "r²SCAN+rVV10 single point with band energies (4 atoms, 169 k-points, bands at 91 k-points, cell with vacuum): 37 s on 4 vCPUs (AMD EPYC).", "Together these used 80 vCPU-minutes."]}}